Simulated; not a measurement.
{"formula": "Nb", "space_group": "Im-3m", "property": "dilute substitutional solute", "of": {"solute": "Mn"}, "method": {"name": "r²SCAN supercell, relaxed in a fixed cell and corrected for its strain", "program": "dft", "known_error": "In pure non-magnetic metals, plain r²SCAN missed 22 measured heats of solution by 0.13 eV on average and up to 0.5, 32 changes of volume by 0.6 Å³ and up to 3.8, with transition metals' the worst, and 18 bindings with a vacancy by 0.07 eV and up to 0.2, and all three heats at saturation were 0.3 to 0.7 eV too high."}, "notes": ["One atom of Mn took the place of one of Nb in a supercell of 54 atoms that repeats every 9.9 Å, and the atoms were relaxed in the fixed cell.", "No site between the atoms was calculated. Each relaxation kept its starting symmetry, so a lower form with less would have been missed. Zero-point motion and the entropy of vibrations are left out."], "values": {"replaces": "Nb", "heat_of_solution_from_its_element_eV": 0.19, "heat_of_solution_at_saturation_eV": 0.24, "change_of_volume_Å3_per_solute_atom": -3.8, "solute_moment_μB": 3.5}, "structure": {"cell": {"a": 3.302}, "sites": [["Nb", "2a", 0, 0, 0]], "relaxed_in": "r²SCAN", "starting_structure": "a measured one from the Crystallography Open Database"}, "ground_state": {"method": "r²SCAN", "program": "dft", "energy_above_hull_meV_per_atom": 0, "magnetic_order": "none"}, "notes_on_the_results": {"notes": ["Its heat of solution is 0.19 eV, counted from antiferromagnetic δ-Mn (space group Im-3m, lower in r²SCAN than its usual form). At saturation the heat is 0.24 eV, with a chemical potential, counted from the element at 0 K, of −0.06 eV for Mn, in equilibrium with solid NbMn₂. The higher that is, the less dissolves.", "Relaxing moves the nearest atoms: 14 Nb by 0.02 Å inwards on average. By the cell's stress and the host's bulk modulus, each atom of Mn would shrink the crystal by 3.8 Å³, or 21% of a mean atom's volume. The Mn has a moment of 3.50 μB. A real solute's may fluctuate or be screened, which this calculation can't show, and its size and heat depend on it.", "The whole cell has a net moment of 2.1 μB."]}, "run_times": {"this_property": ["Choice of a supercell: 4 s on 16 vCPUs (AMD EPYC).", "r²SCAN single point, 3 runs (1 atom, 6,912 k-points): 3 to 5 s each on 4 vCPUs (AMD EPYC), summing to 12 s.", "r²SCAN single point, 2 runs (54 atoms, spin-polarised): 28 s (3×3×3 k-mesh) and 68 s (128 k-points) on 16 vCPUs (AMD EPYC).", "r²SCAN relaxation in a fixed cell, 3 runs (54 atoms, 3×3×3 k-mesh): from 14 s (4 steps) to 56 s (spin-polarised, 6 steps) on 16 vCPUs (AMD EPYC), summing to 91 s.", "Together these used 52 vCPU-minutes.", "Its runs, timed or not, include those on the perfect crystal, but not any shared ones behind its elements' energies and its competing phases."]}}